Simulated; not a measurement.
{"formula": "CdGaSbTe", "space_group": "R3m", "property": "Mössbauer parameters", "of": {"nucleus": "121Sb"}, "method": {"name": "r²SCAN+rVV10", "program": "dft", "known_error": "In our tests its isomer shifts missed 16 measured ones by 0.5 mm/s on average, and its quadrupole couplings missed 83 measured ones of various elements, three of them Sb's, by 10% in the median."}, "notes": ["The parameters are for atoms at rest. Velocities are for the γ ray of 37.13 keV. The coupling is eQVzz, for the ground level's tabulated quadrupole moment Q of −543 mb (Stone, IAEA, INDC(NDS)-0833, 2021).", "The isomer shift is against InSb, from the density at the nucleus by a straight line that is fitted to the measured shifts of 16 sites. In our tests that line put InSb itself at +0.47 mm/s, and not at zero. How well it ranks similar crystals hasn't been tested.", "Spin–orbit coupling is left out, which can move the gradients at and beside Sb and Te. In our tests it moved some heavy elements' by next to nothing, and Bi's in Bi₂Se₃ by over half.", "The remaining notes are on the crystal's structure and ground state.", "The ground state's two gaps alone don't show whether spin–orbit coupling has inverted the bands.", "Without spin–orbit coupling, a narrow gap in r²SCAN+rVV10 of a compound of Sb, Te, Hg or Tl can be too wide as well as too narrow.", "With spin–orbit coupling a gap in r²SCAN+rVV10 is usually too narrow, unless the bands are inverted, so it needn't be nearer the real one than the gap without."], "values": {"sites": {"Sb": {"isomer_shift_mm_per_s": 0.63, "quadrupole_coupling_mm_per_s": 4.55, "Vzz_1e21_V_per_m2": -10.4, "asymmetry": 0, "Vzz_axis": "along c (towards a neighbouring Cd)"}}}, "structure": {"cell": {"a": 4.419, "c": 22.231}, "sites": [["Cd", "3a", 0, 0, 0], ["Ga", "3a", 0, 0, 0.4945], ["Sb", "3a", 0, 0, 0.1249], ["Te", "3a", 0, 0, 0.6143]], "relaxed_in": "r²SCAN+rVV10", "starting_structure": "a calculated one, made by putting other elements into a structure from the Materials Project or the Crystallography Open Database and relaxing it with the learned potential PET-OMat"}, "ground_state": {"method": "r²SCAN+rVV10", "program": "dft", "energy_above_hull_meV_per_atom": 42, "magnetic_order": "none"}, "notes_on_the_results": {"notes": ["By Löwdin's projections, Sb's valence shell holds 1.51 s and 3.61 p electrons, of which the p orbital along the axis of Vzz holds 1.39 electrons, and the two across it 1.11 each on average. These counts move charge from anions to cations, so they compare only between sites with like neighbours, and to about 0.03 electron. In our tests such counts followed large changes of a gradient, but not always those of about 10%. In a few test crystals an s electron was worth about −19 mm/s of shift, and a p electron +1."]}, "run_times": {"this_property": ["r²SCAN+rVV10 single point with electric field gradients (4 atoms, 338 k-points): 8 s on 4 vCPUs (AMD EPYC).", "r²SCAN+rVV10 single point (4 atoms, 338 k-points): 10 s on 4 vCPUs (AMD EPYC).", "Together these used 72 vCPU-seconds."]}}